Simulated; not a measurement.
{"formula": "PtSnP", "space_group": "P2_1/c", "property": "plasma frequency and Fermi velocity", "method": {"name": "r²SCAN", "program": "The DFT code and BoltzTraP2 26.3.1", "known_error": "In our tests on 28 metals, its plasma frequencies missed the measured ones by 13% in the median and were mostly too high, most of all in the magnets Fe and FeSn, at 1.7 and 2.6 times the measured."}, "notes": ["BoltzTraP2 interpolated the bands from 5200 irreducible k-points. The sums over the Fermi surface are at 300 K, without spin–orbit coupling. The plasma frequency is Drude's, unscreened. All electrons are taken to have one mean free path λ, which isn't calculated. Correlations that make electrons heavier are left out."], "caution": "Some of these results are doubtful; see the notes after them.", "structure": {"cell": {"a": 6.33, "b": 6.295, "c": 6.351, "beta": 113.52}, "sites": [["Pt", "4e", 0.2058, 0.0175, 0.2037], ["Sn", "4e", 0.3425, 0.6265, 0.1404], ["P", "4e", 0.153, 0.1327, 0.8256]], "relaxed_in": "r²SCAN", "starting_structure": "a calculated one from the Alexandria database"}, "values": {"plasma_frequency_eV": 0.37, "rms_fermi_velocity_1e5_m_per_s": 2.31, "resistivity_times_mean_free_path_1e-16_ohm_m2": 949, "lowest_plasma_frequency_eV": 0.27, "highest_plasma_frequency_eV": 0.48, "resistivity_times_mean_free_path_along_best_axis_1e-16_ohm_m2": 596, "resistivity_times_mean_free_path_along_worst_axis_1e-16_ohm_m2": null}, "ground_state": {"method": "r²SCAN", "program": "dft", "energy_above_hull_meV_per_atom": 62, "magnetic_order": "none"}, "notes_on_the_results": {"notes": ["The plasma frequency is 0.48 eV at 7° from c, 0.32 at 7° from the normal to the bc plane and 0.27 along b, with a root mean square of 0.37. On their own k-mesh, these sums have 0.019 states per eV and atom at the Fermi level.", "The resistivity times λ is 596 × 10⁻¹⁶ Ω m² at 8° from c, 1200 at 8° from the normal to the bc plane and 1600 along b, with a harmonic mean of 949. A product of over 999 isn't given as a value, since it is only rough, and the k-mesh's noise can make it far too low.", "In this method it has few carriers, whose number rests on a slight overlap of the bands, so these figures are only rough.", "The remaining notes are on the crystal's structure and ground state.", "The ground state's bands, in r²SCAN, touch or overlap only slightly, and that functional can close a real gap."]}, "run_times": {"this_property": ["r²SCAN single point with band energies, 13 runs (12 atoms, 90 k-points): from 8 s (bands at 102 k-points) to 62 s (bands at 1,300 k-points) on 16 vCPUs, summing to 6.9 min.", "BoltzTraP2, band interpolation and Boltzmann transport, 4 runs (12 atoms, 4 bands): from 2 s (102 irreducible k-points) to 16 s (1,944 irreducible k-points) on 4 vCPUs (AMD EPYC), summing to 23 s.", "BoltzTraP2, band interpolation and Boltzmann transport (12 atoms, 4 bands, 5,200 irreducible k-points): 59 s on 32 vCPUs (Intel Xeon).", "Together these used 2.4 vCPU-hours."]}}